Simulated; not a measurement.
{"formula": "Ba6Lu2W3O18", "space_group": "R-3m", "property": "electronic permittivity and Born charges", "method": {"name": "HSE06 perturbation theory, with the ions held, on the structure from r²SCAN", "program": "dft", "known_error": "In our tests of HSE06 on 19 crystals without moments, the electronic permittivity was typically 2% from the measured one, and at worst 35% too low."}, "notes": ["The indices and the reflectance, at normal incidence, hold well below the gap and above the vibrations, and the polarisability is by Clausius and Mossotti's relation. A single permittivity is a mean over directions, and the single index and the reflectance follow from the mean electronic permittivity. The principal indices are listed lowest first, and the birefringence is their spread.", "Tensors have x along a and y in the plane of a and b, and a Born tensor is that of the atom at its site's listed position, with a row for each direction of the field. An element's sites are numbered in the structure's order.", "The structure's stability wasn't tested in HSE06.", "The values leave out spin–orbit coupling.", "The remaining notes are on the crystal's structure and ground state.", "In a wide-gap oxide of Ti, V, Nb, Ta, Mo or W, the gap in r²SCAN is typically 0 to 15% below the measured edge of absorption, by our tests.", "With spin–orbit coupling a gap in r²SCAN is usually too narrow, so it needn't be nearer the real one than the gap without."], "values": {"electronic_permittivity": 4.17, "refractive_index": 2.04, "principal_refractive_indices": [2.009, 2.059, 2.059], "birefringence": 0.05, "reflectance_below_the_gap": 0.117, "electronic_polarisability_Å3_per_formula_unit": 51.8, "electronic_permittivity_tensor": [[4.24, 0, 0], [0, 4.24, 0], [0, 0, 4.04]], "born_charges_e": [{"site": "Ba1", "mean": 2.75, "tensor": [[2.91, 0, 0], [0, 2.91, 0], [0, 0, 2.42]]}, {"site": "Ba2", "mean": 3.1, "tensor": [[3.01, 0, 0], [0, 3.01, 0], [0, 0, 3.3]]}, {"site": "Ba3", "mean": 2.7, "tensor": [[2.73, 0, 0], [0, 2.73, 0], [0, 0, 2.63]]}, {"site": "Lu", "mean": 4.61, "tensor": [[4.78, 0, 0], [0, 4.78, 0], [0, 0, 4.27]]}, {"site": "W1", "mean": 7.42, "tensor": [[7.62, 0, 0], [0, 7.62, 0], [0, 0, 7.02]]}, {"site": "W2", "mean": 6.64, "tensor": [[6.88, 0, 0], [0, 6.88, 0], [0, 0, 6.15]]}, {"site": "O1", "mean": -2.73, "tensor": [[-3.21, 0.76, 1.06], [0.76, -2.33, -0.61], [0.98, -0.56, -2.65]]}, {"site": "O2", "mean": -2.71, "tensor": [[-3.25, 0.81, 1.22], [0.81, -2.32, -0.7], [1.12, -0.65, -2.57]]}, {"site": "O3", "mean": -2.39, "tensor": [[-2.95, 0.79, 0.75], [0.79, -2.03, -0.43], [0.96, -0.55, -2.2]]}]}, "structure": {"cell": {"a": 5.856, "c": 42.671}, "sites": [["Ba", "6c", 0, 0, 0.0876], ["Ba", "6c", 0, 0, 0.1875], ["Ba", "6c", 0, 0, 0.3636], ["Lu", "6c", 0, 0, 0.2753], ["W", "3a", 0, 0, 0], ["W", "6c", 0, 0, 0.4486], ["O", "18h", 0.155, 0.845, 0.418], ["O", "18h", 0.1559, 0.8441, 0.9742], ["O", "18h", 0.1582, 0.8418, 0.5304]], "relaxed_in": "r²SCAN", "starting_structure": "a calculated one from the Materials Project"}, "ground_state": {"method": "r²SCAN", "program": "dft", "energy_above_hull_meV_per_atom": 0, "magnetic_order": "none"}, "run_times": {"this_property": ["HSE06 single point (29 atoms, 16 k-points): 38 s on 16 vCPUs (Intel Xeon).", "HSE06 DFPT permittivity and Born charges with their ground state (29 atoms, 16 k-points, further k-points of its own for the field's response): 1.8 min on 32 vCPUs (Intel Xeon).", "Together these used 66 vCPU-minutes."]}}